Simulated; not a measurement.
{"formula": "C6H4KN3O3S", "space_group": "P2_12_12_1", "property": "orbital make-up of the electronic states", "method": {"name": "r²SCAN+rVV10, with Löwdin's projections of the states", "program": "our DFT code", "known_error": "In our tests on 61 crystals, our DFT code and VASP agreed within 0.05 eV on a centre and 1 point on a share nine times in ten, but another choice of orbitals often changes a share by 10 to 60% of itself, and typically moves a centre by 0.1 eV, or by 0.3 for an early metal's d and 0.7 for a metal's p."}, "notes": ["Our DFT code projects the states on free atoms' orbitals, made orthogonal by Löwdin's method, and our own script averages over energy, so counts and shares are approximate.", "A shell's centre is the mean energy of the middle 80% of its filled states, over all its element's atoms, and its marks are the means around their 10% and 90% points. Its count includes its share of the bonds, so a formally empty shell has one too.", "Energies are from the valence-band top, and states are counted down to −12 eV, or −17 for K 3p. A shell may have gaps between its marks, so its centre is a mean and needn't be a level. Weight in a distant band can pull a mark far out, and the centre too.", "The shares of the highest filled and the lowest empty state are means over any states that are degenerate with them. Those within 0.3 eV can differ, since a flatter band nearby can outweigh that state.", "The rest of the states lies in shells that aren't named, such as most elements' outer s, or in no orbital, as between the atoms. Most metals' empty p shells aren't projected on, so their neighbours' counts and shares take in part of that weight.", "The remaining notes are on the crystal's structure and ground state.", "The gap in r²SCAN+rVV10 is typically 20 to 30% too narrow, by our tests."], "caution": "Some of these results are doubtful; see the notes after them.", "values": {"filled_shells": {"K 3p": {"electrons_per_atom": 6.0, "centre_eV": -11.61, "lower_mark_eV": -11.8, "upper_mark_eV": -11.5}, "C 2p": {"electrons_per_atom": 2.9, "centre_eV": -4.76, "lower_mark_eV": -9.8, "upper_mark_eV": -0.9}, "O 2p": {"electrons_per_atom": 4.9, "centre_eV": -2.87, "lower_mark_eV": -6.4, "upper_mark_eV": -0.8}, "N 2p": {"electrons_per_atom": 3.0, "centre_eV": -5.51, "lower_mark_eV": -8.7, "upper_mark_eV": -1.2}, "H 1s": {"electrons_per_atom": 0.7, "centre_eV": -5.8, "lower_mark_eV": -9.8, "upper_mark_eV": -3.1}, "S 3p": {"electrons_per_atom": 1.5, "centre_eV": -6.5, "lower_mark_eV": -10.6, "upper_mark_eV": -4.3}}, "shares_within_0.3_eV_of_the_valence_band_top_percent": {"C 2p": 51, "N 2p": 35, "O 2p": 13, "the rest": 1}, "shares_within_0.3_eV_of_the_conduction_band_bottom_percent": {"N 2p": 61, "C 2p": 29, "O 2p": 1, "the rest": 8}, "shares_of_the_highest_filled_state_percent": {"C 2p": 53, "N 2p": 36, "O 2p": 10, "the rest": 1}, "shares_of_the_lowest_empty_state_percent": {"N 2p": 70, "C 2p": 20, "O 2p": 1, "the rest": 8}}, "structure": {"cell": {"a": 5.38, "b": 7.858, "c": 19.03}, "sites": [["K", "4a", 0.0093, 0.1745, 0.2321], ["C", "4a", 0.0596, 0.5358, 0.4512], ["C", "4a", 0.0687, 0.0471, 0.9275], ["C", "4a", 0.1023, 0.5866, 0.52], ["C", "4a", 0.1565, 0.9455, 0.0648], ["C", "4a", 0.171, 0.0924, 0.5124], ["C", "4a", 0.2146, 0.0412, 0.4437], ["O", "4a", 0.0187, 0.795, 0.6597], ["O", "4a", 0.2173, 0.053, 0.7981], ["O", "4a", 0.2291, 0.5256, 0.6791], ["N", "4a", 0.0953, 0.6789, 0.8274], ["N", "4a", 0.094, 0.1436, 0.6518], ["N", "4a", 0.1913, 0.8947, 0.1357], ["H", "4a", 0.0034, 0.1627, 0.5249], ["H", "4a", 0.0805, 0.0687, 0.4028], ["H", "4a", 0.1933, 0.5668, 0.4105], ["H", "4a", 0.2691, 0.6577, 0.5326], ["S", "4a", 0.0047, 0.1092, 0.8397]], "relaxed_in": "r²SCAN+rVV10", "starting_structure": "a measured one from the Crystallography Open Database"}, "ground_state": {"method": "r²SCAN+rVV10", "program": "our DFT code", "energy_above_hull_meV_per_atom": 306, "magnetic_order": "none"}, "notes_on_the_results": {"notes": ["What a shell has below the lowest energy that is counted, as in the 2s bands of N, O and F, is left out, so its count can be short. That limit may run through a band here, so the marks and centres of S 3p may depend on it.", "The highest energy at which K 3p holds most of the states is −11.45 eV, and the next band begins 0.85 eV above that."]}, "run_times": {"this_property": ["Our DFT code, r²SCAN+rVV10 single point with density of states (72 atoms, 60 k-points, 231-point k-mesh for the density of states): 4.0 min on 16 vCPUs (AMD EPYC)."]}}